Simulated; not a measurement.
{"formula": "Cs2ZnPo2", "space_group": "Ibam", "property": "spin–orbit splittings at the band edges", "method": {"name": "r²SCAN with spin–orbit coupling", "program": "dft", "known_error": "In our tests on 11 semiconductors with no atom heavier than tellurium, r²SCAN's split-off energies were typically 5% under the measured ones (in Carrier and Wei, arXiv:cond-mat/0403409), while its gaps are usually too narrow, and its spin splittings have had only one test against measurement (Sakano et al., arXiv:1205.3005)."}, "notes": ["The bands, and so the gap, were made self-consistent with spin–orbit coupling, with no atom moved.", "The crystal has an inversion, which with time reversal keeps every level twofold, so no band's spins are split.", "Coordinates of k are in the reciprocal axes of the conventional cell.", "The remaining notes are on the crystal's structure and ground state.", "Nearly all the compounds of Po from which the hull is built are copies of like elements' compounds, so a missing competing phase is likelier than usual.", "Without spin–orbit coupling, the gap in r²SCAN+rVV10 of a compound of Pb, Bi or Po can be far wider than the real one, as it is in PbTe and Bi₂Te₃.", "With spin–orbit coupling a gap in r²SCAN+rVV10 is usually too narrow, so it needn't be nearer the real one than the gap without."], "values": {"r²SCAN_gap_without_the_coupling_eV": 1.91, "r²SCAN_gap_with_the_coupling_eV": 1.33, "valence_top_at": "near k = (0, 0.01, 0.2)", "conduction_bottom_at": "Γ", "valence_spin_splitting_meV": 0, "valence_spin_splitting_coefficient_α_eV_Å": 0, "conduction_spin_splitting_meV": 0, "conduction_spin_splitting_coefficient_α_eV_Å": 0}, "structure": {"cell": {"a": 7.927, "b": 15.435, "c": 7.307}, "sites": [["Cs", "8j", 0.1786, 0.3576, 0], ["Zn", "4a", 0, 0, 0.25], ["Po", "8j", 0.1798, 0.1005, 0]], "relaxed_in": "r²SCAN+rVV10", "starting_structure": "a guess, made by putting other elements into another crystal's structure, with its cell estimated from like compounds, by learned potentials and a fit to DFT's volumes"}, "ground_state": {"method": "r²SCAN+rVV10", "program": "dft", "energy_above_hull_meV_per_atom": 0, "magnetic_order": "none"}, "notes_on_the_results": {"notes": ["Without the coupling, neither edge is a threefold level that lies clear of the other bands, so no split-off energy is given."]}, "run_times": {"this_property": ["r²SCAN single point, 2 runs (10 atoms): 20 s (24 k-points) and 37 s (96 k-points) on 4 vCPUs (Intel Xeon).", "r²SCAN single point with band energies, 2 runs (10 atoms, 24 k-points): 32 s (bands at 11 k-points) and 38 s (bands at 31 k-points) on 4 vCPUs (Intel Xeon).", "r²SCAN+SOC single point with band energies (10 atoms, 24 k-points, with a search for the band edges over many further k-points): 9.1 min on 16 vCPUs (Intel Xeon).", "Together these used 2.6 vCPU-hours."]}}